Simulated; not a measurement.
{"formula": "NaSr2AcTe4", "space_group": "P2/m", "property": "electric field gradients and quadrupole couplings", "method": {"name": "r²SCAN+rVV10", "program": "our DFT code", "known_error": "In our tests on 74 crystals, 83 quadrupole couplings of various elements lay typically 10% from the measured ones, and within 25% four times in five, though small ones can be far off."}, "notes": ["The gradients are for atoms at rest. Vzz is the tensor's principal value of largest size. A coupling is the size of eQVzz/h, for the isotope's tabulated quadrupole moment Q (Stone, IAEA, INDC(NDS)-0833, 2021). A site's number counts its element's sites in the structure's order.", "Spin–orbit coupling is left out, which can move the gradients at and beside Te. In our tests it moved some heavy elements' by next to nothing, and Bi's in Bi₂Se₃ by over half.", "We haven't compared a gradient at Ac with measurement, so the known error doesn't cover it.", "The remaining notes are on the crystal's structure and ground state.", "The gap in r²SCAN+rVV10 is typically 20 to 30% too narrow, by our tests.", "With spin–orbit coupling a gap in r²SCAN+rVV10 is usually too narrow, so it needn't be nearer the real one than the gap without."], "values": {"sites": {"Na": {"Vzz_1e21_V_per_m2": 0.074, "asymmetry": 0.2, "Vzz_axis": "towards a neighbouring Te", "isotope": "23Na", "quadrupole_coupling_size_MHz": 0.187, "highest_NQR_line_MHz": 0.094}, "Sr1": {"Vzz_1e21_V_per_m2": -2.05, "asymmetry": 0.02, "isotope": "87Sr", "quadrupole_coupling_size_MHz": 15.1, "highest_NQR_line_MHz": 2.51}, "Sr2": {"Vzz_1e21_V_per_m2": 1.22, "asymmetry": 0.13, "isotope": "87Sr", "quadrupole_coupling_size_MHz": 8.99, "highest_NQR_line_MHz": 1.5}, "Ac": {"Vzz_1e21_V_per_m2": -9.42, "asymmetry": 0.13}, "Te1": {"Vzz_1e21_V_per_m2": -4.25, "asymmetry": 0.04}, "Te2": {"Vzz_1e21_V_per_m2": 0.77, "asymmetry": 0.08}}}, "structure": {"cell": {"a": 8.074, "b": 4.73, "c": 8.135, "beta": 109.02}, "sites": [["Na", "1a", 0, 0, 0], ["Sr", "1f", 0, 0.5, 0.5], ["Sr", "1g", 0.5, 0, 0.5], ["Ac", "1e", 0.5, 0.5, 0], ["Te", "2m", 0.248, 0, 0.7527], ["Te", "2n", 0.2507, 0.5, 0.2491]], "relaxed_in": "r²SCAN+rVV10", "starting_structure": "a calculated one from the Alexandria database"}, "ground_state": {"method": "r²SCAN+rVV10", "program": "our DFT code", "energy_above_hull_meV_per_atom": 19, "magnetic_order": "none"}, "repeats": [{"of": "a calculation of field gradients", "report": ["Electric field gradients at Na, by VASP in r²SCAN+rVV10, for the crystal at rest. Vzz is the tensor's principal value of largest size, in 10²¹ V/m², and η its asymmetry. C_Q is the size of eQVzz/h, for ²³Na, which has spin 3/2 and Q = +104 mb. Every atom is held where it was in our DFT code's calculation of the field gradients.", "Na: Vzz = +0.070 towards a neighbouring Te and η = 0.25, so ²³Na has C_Q = 0.177 MHz and its NQR line at 0.089 MHz.", "Vzz at other sites: Sr1 −2.10, Sr2 +1.23, Ac −9.54, Te1 −3.70, Te2 +0.27.", "Spin–orbit coupling is left out, which can move the gradients at and beside Te.", "In our tests in r²SCAN, gradients of under 10²¹ V/m² differed between the two codes by 0.09 × 10²¹ or more at one site in ten.", "The number of sites follows from the structure, which the repeat holds, so it isn't checked."]}], "run_times": {"this_property": ["Our DFT code, r²SCAN+rVV10 single point with electric field gradients (8 atoms, 120 k-points): 38 s on 4 vCPUs (Intel Xeon)."]}}